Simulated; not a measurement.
{"formula": "Y2PtGe6", "space_group": "Cmce", "property": "electric field gradients and quadrupole couplings", "method": {"name": "r²SCAN", "program": "dft", "known_error": "These runs use's own PAW data, which differ from the ground state's."}, "notes": ["The gradients are for atoms at rest. Vzz is the tensor's principal value of largest size. A coupling is the size of eQVzz/h, for the isotope's tabulated quadrupole moment Q (Stone, IAEA, INDC(NDS)-0833, 2021). A site's number counts its element's sites in the structure's order.", "Spin–orbit coupling is left out, which can move the gradients at and beside Pt. In our tests it moved some heavy elements' by next to nothing, and Bi's in Bi₂Se₃ by over half.", "We haven't compared a gradient at Pt with measurement, so the known error doesn't cover it."], "caution": "Some of these results are doubtful; see the notes after them.", "structure": {"cell": {"a": 8.146, "b": 8.043, "c": 21.793}, "sites": [["Y", "16g", 0.2489, 0.1246, 0.0804], ["Pt", "8f", 0, 0.1258, 0.8584], ["Ge", "8f", 0, 0.096, 0.3063], ["Ge", "8f", 0, 0.1198, 0.541], ["Ge", "8f", 0, 0.1309, 0.9713], ["Ge", "8f", 0, 0.1532, 0.1933], ["Ge", "16g", 0.2228, 0.1254, 0.6935]], "relaxed_in": "r²SCAN", "starting_structure": "a guess, made by putting other elements into another crystal's structure, and relaxing or resizing it with learned potentials"}, "values": {"sites": {"Y": {"Vzz_1e21_V_per_m2": -3.36, "asymmetry": 0.39}, "Pt": {"Vzz_1e21_V_per_m2": -10.4, "asymmetry": 0.16, "Vzz_axis": "towards a neighbouring Ge"}, "Ge1": {"Vzz_1e21_V_per_m2": 4.86, "asymmetry": 0.97, "isotope": "73Ge", "quadrupole_coupling_size_MHz": 23.0, "highest_NQR_line_MHz": 3.53}, "Ge2": {"Vzz_1e21_V_per_m2": -10.3, "asymmetry": 0.27, "isotope": "73Ge", "quadrupole_coupling_size_MHz": 49.0, "highest_NQR_line_MHz": 8.12}, "Ge3": {"Vzz_1e21_V_per_m2": 7.13, "asymmetry": 0.27, "isotope": "73Ge", "quadrupole_coupling_size_MHz": 33.8, "highest_NQR_line_MHz": 5.6}, "Ge4": {"Vzz_1e21_V_per_m2": -4.49, "asymmetry": 0.83, "isotope": "73Ge", "quadrupole_coupling_size_MHz": 21.3, "highest_NQR_line_MHz": 3.34}, "Ge5": {"Vzz_1e21_V_per_m2": -4.67, "asymmetry": 0.61, "isotope": "73Ge", "quadrupole_coupling_size_MHz": 22.1, "highest_NQR_line_MHz": 3.57}}}, "ground_state": {"method": "r²SCAN", "program": "dft", "energy_above_hull_meV_per_atom": 0, "magnetic_order": "none"}, "notes_on_the_results": {"notes": ["By Löwdin's projections in the DFT code, Pt's d orbitals hold 8.94 electrons, and dxy + dx²−y² − (dxz + dyz)/2 − dz² is −0.16, with z along the axis of Vzz. These counts move charge from anions to cations, so they compare only between sites with like neighbours, and to about 0.03 electron. A positive imbalance makes Vzz more positive, but uneven p orbitals, which aren't counted, often outweigh it.", "The gradient at Pt is what is left of large parts that cancel.", "At Y, Ge1, Ge2, Ge3, Ge4 and Ge5, a coarser mesh of k-points may change the gradient by up to a quarter, or by 0.04 × 10²¹ V/m² where it is small.", "Where the asymmetry is near 1, Vzz's sign and axis say little."]}, "run_times": {"this_property": ["r²SCAN single point with electric field gradients (36 atoms, 196 k-points): 58 s on 16 vCPUs (Intel Xeon).", "r²SCAN single point with electric field gradients on a coarser k-mesh as a check (36 atoms, 72 k-points): 2.9 min on 4 vCPUs (Intel Xeon).", "r²SCAN single point (36 atoms, 144 k-points): 78 s on 16 vCPUs (Intel Xeon).", "Together these used 48 vCPU-minutes."]}}